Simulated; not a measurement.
{"formula": "BaCo2(PO4)2·H2O", "space_group": "C2", "property": "electric field gradients and quadrupole couplings", "method": {"name": "r²SCAN+U (U = 2.3 eV on Co)", "program": "dft", "known_error": "In our tests on 74 crystals, none a known magnet or with a U, 83 quadrupole couplings lay typically 10% from the measured ones, but small ones can be far off, and in four salts with nearly degenerate d orbitals Fe's Mössbauer splittings were mostly 1.6 to 3 times too large."}, "notes": ["The gradients are for atoms at rest. Vzz is the tensor's principal value of largest size. A coupling is the size of eQVzz/h, for the isotope's tabulated quadrupole moment Q (Stone, IAEA, INDC(NDS)-0833, 2021). A site's number counts its element's sites in the structure's order.", "The gradients are those of the magnetic state, whose order, uneven filling of the orbitals or slight distortion can give a site a gradient or an asymmetry that the structure's symmetry forbids. Where it makes a site's atoms differ, the largest is given. An NQR line leaves out the hyperfine field of that order, which would split it.", "Our tests had no ²H. Where water or a CH₃, NH₃ or NH₄ group turns, a measured coupling is an average, and can be far smaller.", "The remaining notes are on the crystal's structure and ground state.", "In our tests on oxides, the gap in r²SCAN with a U missed measured ones by 0.5 eV on average, and was about as often too wide as too narrow.", "r²SCAN+U can choose the wrong magnetic order, or give one to a crystal that really has none."], "caution": "Some of these results are doubtful; see the notes after them.", "structure": {"cell": {"a": 9.245, "b": 4.891, "c": 8.328, "beta": 91.85}, "sites": [["Ba", "2a", 0, 0, 0], ["Co", "4c", 0.1675, 0.4405, 0.6475], ["H", "4c", 0.0592, 0.0552, 0.4339], ["P", "4c", 0.1544, 0.5079, 0.2613], ["O", "2b", 0, 0.1713, 0.5], ["O", "4c", 0.0058, 0.5589, 0.7908], ["O", "4c", 0.1794, 0.1986, 0.2546], ["O", "4c", 0.1829, 0.6327, 0.4319], ["O", "4c", 0.2444, 0.1678, 0.8466]], "relaxed_in": "r²SCAN+U (U = 2.3 eV on Co)", "starting_structure": "a calculated one from the Materials Project"}, "values": {"sites": {"Ba": {"Vzz_1e21_V_per_m2": 5.02, "asymmetry": 0.79, "isotope": "137Ba", "quadrupole_coupling_size_MHz": 28.7, "highest_NQR_line_MHz": 15.7}, "Co": {"Vzz_1e21_V_per_m2": -8.06, "asymmetry": 0.26, "Vzz_axis": "at 79° to its shortest bond (to O)", "isotope": "59Co", "quadrupole_coupling_size_MHz": 81.8, "highest_NQR_line_MHz": 17.4}, "H": {"Vzz_1e21_V_per_m2": 3.86, "asymmetry": 0.07, "isotope": "2H", "quadrupole_coupling_size_MHz": 0.267, "highest_NQR_line_MHz": 0.205}, "P": {"Vzz_1e21_V_per_m2": 1.39, "asymmetry": 0.82}, "O1": {"Vzz_1e21_V_per_m2": -11.8, "asymmetry": 0.87, "isotope": "17O", "quadrupole_coupling_size_MHz": 7.31, "highest_NQR_line_MHz": 1.98}, "O2": {"Vzz_1e21_V_per_m2": 7.69, "asymmetry": 0.4, "isotope": "17O", "quadrupole_coupling_size_MHz": 4.76, "highest_NQR_line_MHz": 1.39}, "O3": {"Vzz_1e21_V_per_m2": 8.74, "asymmetry": 0.25, "isotope": "17O", "quadrupole_coupling_size_MHz": 5.41, "highest_NQR_line_MHz": 1.6}, "O4": {"Vzz_1e21_V_per_m2": 7.59, "asymmetry": 0.7, "isotope": "17O", "quadrupole_coupling_size_MHz": 4.7, "highest_NQR_line_MHz": 1.31}, "O5": {"Vzz_1e21_V_per_m2": 7.25, "asymmetry": 0.35, "isotope": "17O", "quadrupole_coupling_size_MHz": 4.49, "highest_NQR_line_MHz": 1.31}}}, "ground_state": {"method": "r²SCAN+U", "program": "dft", "energy_above_hull_meV_per_atom": 6, "magnetic_order": "antiferromagnetic"}, "notes_on_the_results": {"notes": ["By Löwdin's projections, Co's d orbitals hold 7.22 electrons, and dxy + dx²−y² − (dxz + dyz)/2 − dz² is −0.33, with z along the axis of Vzz. These counts move charge from anions to cations, so they compare only between sites with like neighbours, and to about 0.03 electron. A positive imbalance makes Vzz more positive, but uneven p orbitals, which aren't counted, often outweigh it.", "Where the asymmetry is near 1, Vzz's sign and axis say little.", "The remaining notes are on the crystal's structure and ground state.", "The electrons with a U may settle in several states, and this is the lowest that a search found in this cell."]}, "run_times": {"this_property": ["r²SCAN+U single point with electric field gradients (32 atoms, 120 k-points, spin-polarised): 89 s on 16 vCPUs (AMD EPYC).", "r²SCAN+U single point (32 atoms, 120 k-points, spin-polarised): 1.7 min on 16 vCPUs (AMD EPYC).", "Together these used 51 vCPU-minutes."]}}